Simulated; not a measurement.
{"formula": "BaZrS3", "space_group": "Pm-3m", "property": "electronic permittivity and Born charges", "method": {"name": "HSE06 perturbation theory, with the ions held, on the structure from r²SCAN+rVV10", "program": "dft", "known_error": "In our tests of HSE06 on 19 crystals without moments, the electronic permittivity was typically 2% from the measured one, and at worst 35% too low."}, "notes": ["The indices and the reflectance, at normal incidence, hold well below the gap and above the vibrations, and the polarisability is by Clausius and Mossotti's relation.", "Tensors have x along a and y in the plane of a and b, and a Born tensor is that of the atom at its site's listed position, with a row for each direction of the field.", "The structure's stability wasn't tested in HSE06."], "caution": "Some of these results are doubtful; see the notes after them.", "structure": {"cell": {"a": 5.013}, "sites": [["Ba", "1a", 0, 0, 0], ["Zr", "1b", 0.5, 0.5, 0.5], ["S", "3c", 0, 0.5, 0.5]], "relaxed_in": "r²SCAN+rVV10", "starting_structure": "a calculated one from the Alexandria database"}, "values": {"electronic_permittivity": 7.8, "refractive_index": 2.79, "principal_refractive_indices": [2.792, 2.792, 2.792], "birefringence": 0.0, "reflectance_below_the_gap": 0.223, "electronic_polarisability_Å3_per_formula_unit": 20.9, "electronic_permittivity_tensor": [[7.8, 0, 0], [0, 7.8, 0], [0, 0, 7.8]], "born_charges_e": [{"site": "Ba", "mean": 2.9}, {"site": "Zr", "mean": 7.89}, {"site": "S", "mean": -3.6, "tensor": [[-6.43, 0, 0], [0, -2.18, 0], [0, 0, -2.18]]}]}, "ground_state": {"method": "r²SCAN+rVV10", "program": "dft", "energy_above_hull_meV_per_atom": 36, "magnetic_order": "none"}, "notes_on_the_results": {"notes": ["Those differ slightly, which adds to the error of any difference between the runs, and can by itself fail a check.", "The field's first k-mesh was too coarse, so HSE06's response is from a finer one.", "Where the gap without exact exchange is narrow or closed, as it is here, HSE06's electronic permittivity can be far off.", "The remaining notes are on the crystal's structure and ground state.", "The crystal's relaxation began in space group Amm2 with 5 atoms in the primitive cell, and ended within 0.03 Å of the higher symmetry of space group Pm-3m.", "The crystal lies 36 meV per atom above another structure of this formula, one from the Materials Project in space group Pnma.", "At its size, the gap in r²SCAN+rVV10 is typically 20 to 40% too narrow, by our tests, and can be under half the real one."]}, "run_times": {"this_property": ["HSE06 single point (5 atoms, 54 k-points): 10 s on 16 vCPUs (Intel Xeon).", "HSE06 DFPT permittivity and Born charges with their ground state (5 atoms, 54 k-points): 2.9 min on 16 vCPUs (Intel Xeon).", "r²SCAN DFPT permittivity and Born charges with their ground state (5 atoms, 54 k-points): 39 s on 4 vCPUs (Intel Xeon).", "r²SCAN DFPT permittivity and Born charges with their ground state (5 atoms, 180 k-points, further k-points of its own for the field's response): 25 s on 16 vCPUs (Intel Xeon).", "HSE06 DFPT permittivity and Born charges with their ground state (5 atoms, 250 k-points, further k-points of its own for the field's response): 2.4 min on 32 vCPUs (Intel Xeon).", "Together these used 2.3 vCPU-hours."]}}